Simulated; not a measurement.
{"formula": "Mn2V3W(PO4)6", "space_group": "P1", "property": "Bader charges", "method": {"name": "r²SCAN+U (U = 1.7 eV on Mn, 1 eV on V and 3 eV on W), with Bader's analysis of the density", "program": "our DFT code", "known_error": "In our tests on over 100 crystals, our DFT code's and VASP's mean charges of an element differed by 0.01 e in the median, and by about 0.3 e at most, in perchlorates, where our DFT code's match a calculation with all the electrons."}, "notes": ["Sites are numbered by element in the order of the structure's list, and are given only where an element's atoms differ by 0.05 e or more.", "A Bader charge is not an oxidation state: in a salt it's usually smaller, and in an alloy it also counts how the atoms share the space.", "Our own script averages the atoms' charges, and gives any maximum of the density on a bond between two like atoms of a non-metal or metalloid to those atoms.", "The values leave out spin–orbit coupling.", "The remaining notes are on the crystal's structure and ground state.", "The gap in r²SCAN+U may be too narrow, but a U on Mo or W can also open a gap in a crystal that is really a metal.", "The magnetic orders were compared without spin–orbit coupling, which is strong on W, and can change which is lowest.", "r²SCAN+U can choose the wrong magnetic order, or give one to a crystal that really has none.", "With a U, an order of the d orbitals can distort a crystal far more than it really does."], "caution": "The crystal's structure or ground state is in some doubt; see the notes after the results.", "values": {"mean_charges_e": {"Mn": 1.63, "V": 2.08, "W": 3.0, "P": 3.9, "O": -1.5}, "charges_of_unlike_sites_e": {"O1": -1.53, "O2": -1.46, "O3": -1.51, "O4": -1.52, "O5": -1.53, "O6": -1.52, "O7": -1.5, "O8": -1.5, "O9": -1.52, "O10": -1.52, "O11": -1.53, "O12": -1.52, "O13": -1.51, "O14": -1.52, "O15": -1.41, "O16": -1.51, "O17": -1.46, "O18": -1.53, "O19": -1.42, "O20": -1.5, "O21": -1.52, "O22": -1.47, "O23": -1.5, "O24": -1.41}, "mean_basin_volumes_Å3": {"Mn": 11.7, "V": 7.8, "W": 9.7, "P": 2.8, "O": 15.4}}, "structure": {"cell": {"a": 8.551, "b": 8.565, "c": 8.614, "alpha": 119.69, "beta": 90.29, "gamma": 119.63}, "sites": [["Mn", "1a", 0, 0, 0], ["Mn", "1a", 0.4986, 0.0046, 0.503], ["V", "1a", 0.1396, 0.7211, 0.8629], ["V", "1a", 0.3545, 0.2896, 0.6451], ["V", "1a", 0.642, 0.7252, 0.3624], ["W", "1a", 0.8543, 0.2948, 0.1479], ["P", "1a", 0.0418, 0.806, 0.2577], ["P", "1a", 0.2522, 0.5112, 0.4676], ["P", "1a", 0.4516, 0.2164, 0.9606], ["P", "1a", 0.5348, 0.7952, 0.0448], ["P", "1a", 0.7451, 0.5087, 0.549], ["P", "1a", 0.9567, 0.2187, 0.7524], ["O", "1a", 0.0528, 0.8333, 0.0945], ["O", "1a", 0.0846, 0.3377, 0.2691], ["O", "1a", 0.1154, 0.1946, 0.6999], ["O", "1a", 0.1874, 0.6243, 0.62], ["O", "1a", 0.2351, 0.9691, 0.415], ["O", "1a", 0.2605, 0.0358, 0.944], ["O", "1a", 0.3018, 0.3752, 0.4906], ["O", "1a", 0.3822, 0.8273, 0.0127], ["O", "1a", 0.411, 0.6831, 0.4443], ["O", "1a", 0.4436, 0.1837, 0.7678], ["O", "1a", 0.499, 0.4342, 0.1182], ["O", "1a", 0.5077, 0.5888, 0.8853], ["O", "1a", 0.5588, 0.831, 0.2398], ["O", "1a", 0.5855, 0.3236, 0.5568], ["O", "1a", 0.6128, 0.1884, 0.0009], ["O", "1a", 0.6847, 0.6244, 0.5064], ["O", "1a", 0.7348, 0.9875, 0.0703], ["O", "1a", 0.762, 0.0413, 0.5952], ["O", "1a", 0.8129, 0.3915, 0.3885], ["O", "1a", 0.8858, 0.8247, 0.324], ["O", "1a", 0.9096, 0.6823, 0.739], ["O", "1a", 0.9352, 0.1859, 0.9193], ["O", "1a", 0.9955, 0.4387, 0.8221], ["O", "1a", 0.9976, 0.5761, 0.1882]], "relaxed_in": "r²SCAN+U (U = 1.7 eV on Mn, 1 eV on V and 3 eV on W)", "starting_structure": "a calculated one from the Materials Project"}, "ground_state": {"method": "r²SCAN+U", "program": "our DFT code", "energy_above_hull_meV_per_atom": 18, "magnetic_order": "antiferromagnetic"}, "notes_on_the_results": {"notes": ["The remaining notes are on the crystal's structure and ground state.", "The crystal's relaxation began in space group R3 with 36 atoms in the primitive cell, and didn't keep that symmetry."]}, "run_times": {"this_property": ["Our DFT code, r²SCAN+U single point with Bader charges (72 atoms, 45 k-points, spin-polarised): 12 min on 16 vCPUs (AMD EPYC)."]}}